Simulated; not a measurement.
{"formula": "Cu2Mg(PO4)2", "space_group": "P1", "property": "infrared spectrum", "method": {"name": "r²SCAN, from the harmonic vibrations at Γ and the Born charges, with those charges from Berry phases, and with the electronic permittivity in HSE06", "program": "dft", "known_error": "In our tests of r²SCAN on 200 measured infrared and Raman lines of 41 crystals, half of the frequencies were within 1.6% and nine in ten within 7%, soft ones worst, but no intensity was compared with a measurement; none of those tests was on a magnet."}, "notes": ["In our tests HSE06's electronic permittivity was 5% below the measured one in MnO, and 7 to 25% below PBEsol+U's in four oxides.", "By symmetry, the optical modes are 36A, seen in both Raman and infrared spectra.", "Only a few kinds of bond are examined in naming a mode's motion, so it may also stretch others.", "The lines are at their harmonic, transverse frequencies. Stability away from Γ wasn't calculated. Intensities are areas, averaged over directions and for a mole of the formula as it's written. A relative one has the largest as 100. Only the main shares of the kinetic energy are given.", "The remaining notes are on the crystal's structure and ground state.", "r²SCAN can choose the wrong magnetic order, or give one to a crystal that really has none."], "caution": "Some of these results are doubtful; see the notes after them.", "values": {"infrared_active_lines": 36, "strongest_line_cm-1": 988, "its_intensity_km_per_mol": 1291, "total_intensity_km_per_mol": 8782, "highest_polar_longitudinal_frequency_cm-1": 1203, "lines": [{"frequency_cm-1": 93, "symmetry": "A", "relative_intensity": 5, "raman_active": true, "kinetic_energy": "Cu 74%, O 20%"}, {"frequency_cm-1": 131, "symmetry": "A", "relative_intensity": 1, "raman_active": true, "kinetic_energy": "Cu 67%, O 24%"}, {"frequency_cm-1": 138, "symmetry": "A", "relative_intensity": 0, "raman_active": true, "kinetic_energy": "O 53%, Cu 27%"}, {"frequency_cm-1": 168, "symmetry": "A", "relative_intensity": 6, "raman_active": true, "kinetic_energy": "O 59%, Cu 35%"}, {"frequency_cm-1": 181, "symmetry": "A", "relative_intensity": 2, "raman_active": true, "kinetic_energy": "O 33%, Cu 33%, Mg 19%"}, {"frequency_cm-1": 202, "symmetry": "A", "relative_intensity": 0, "raman_active": true, "kinetic_energy": "O 64%, Cu 25%"}, {"frequency_cm-1": 212, "symmetry": "A", "relative_intensity": 2, "raman_active": true, "kinetic_energy": "O 62%, Cu 31%"}, {"frequency_cm-1": 218, "symmetry": "A", "relative_intensity": 0, "raman_active": true, "kinetic_energy": "O 40%, Cu 26%, P 19%"}, {"frequency_cm-1": 246, "symmetry": "A", "relative_intensity": 6, "raman_active": true, "kinetic_energy": "O 59%, Mg 18%, P 17%"}, {"frequency_cm-1": 259, "symmetry": "A", "relative_intensity": 16, "raman_active": true, "kinetic_energy": "O 59%, Cu 33%"}, {"frequency_cm-1": 274, "symmetry": "A", "relative_intensity": 2, "raman_active": true, "kinetic_energy": "O 79%", "motion": "turns PO₄ groups"}, {"frequency_cm-1": 284, "symmetry": "A", "relative_intensity": 7, "raman_active": true, "kinetic_energy": "O 66%, Mg 22%"}, {"frequency_cm-1": 293, "symmetry": "A", "relative_intensity": 14, "raman_active": true, "kinetic_energy": "O 41%, Mg 32%, Cu 16%"}, {"frequency_cm-1": 321, "symmetry": "A", "relative_intensity": 19, "raman_active": true, "kinetic_energy": "O 42%, Cu 29%, Mg 22%"}, {"frequency_cm-1": 365, "symmetry": "A", "relative_intensity": 6, "raman_active": true, "kinetic_energy": "O 56%, Cu 19%", "motion": "stretches Cu–O"}, {"frequency_cm-1": 390, "symmetry": "A", "relative_intensity": 19, "raman_active": true, "kinetic_energy": "O 52%, Mg 31%"}, {"frequency_cm-1": 407, "symmetry": "A", "relative_intensity": 8, "raman_active": true, "kinetic_energy": "O 74%", "motion": "bends PO₄ groups"}, {"frequency_cm-1": 414, "symmetry": "A", "relative_intensity": 14, "raman_active": true, "kinetic_energy": "O 69%"}, {"frequency_cm-1": 424, "symmetry": "A", "relative_intensity": 4, "raman_active": true, "kinetic_energy": "O 87%", "motion": "bends PO₄ groups"}, {"frequency_cm-1": 451, "symmetry": "A", "relative_intensity": 4, "raman_active": true, "kinetic_energy": "O 63%, Mg 27%", "motion": "stretches Mg–O"}, {"frequency_cm-1": 491, "symmetry": "A", "relative_intensity": 2, "raman_active": true, "kinetic_energy": "O 84%", "motion": "bends PO₄ groups"}, {"frequency_cm-1": 523, "symmetry": "A", "relative_intensity": 6, "raman_active": true, "kinetic_energy": "O 74%, P 20%", "motion": "bends PO₄ groups"}, {"frequency_cm-1": 560, "symmetry": "A", "relative_intensity": 17, "raman_active": true, "kinetic_energy": "O 75%, P 19%", "motion": "bends PO₄ groups"}, {"frequency_cm-1": 576, "symmetry": "A", "relative_intensity": 4, "raman_active": true, "kinetic_energy": "O 70%, P 24%", "motion": "bends PO₄ groups"}, {"frequency_cm-1": 603, "symmetry": "A", "relative_intensity": 31, "raman_active": true, "kinetic_energy": "O 79%, P 19%", "motion": "bends PO₄ groups"}, {"frequency_cm-1": 612, "symmetry": "A", "relative_intensity": 5, "raman_active": true, "kinetic_energy": "O 83%, P 15%", "motion": "bends PO₄ groups"}, {"frequency_cm-1": 626, "symmetry": "A", "relative_intensity": 12, "raman_active": true, "kinetic_energy": "O 81%, P 17%", "motion": "bends PO₄ groups"}, {"frequency_cm-1": 633, "symmetry": "A", "relative_intensity": 24, "raman_active": true, "kinetic_energy": "O 81%", "motion": "bends PO₄ groups"}, {"frequency_cm-1": 921, "symmetry": "A", "relative_intensity": 64, "raman_active": true, "kinetic_energy": "O 73%, P 27%", "motion": "stretches P–O"}, {"frequency_cm-1": 938, "symmetry": "A", "relative_intensity": 46, "raman_active": true, "kinetic_energy": "O 87%", "motion": "stretches P–O"}, {"frequency_cm-1": 953, "symmetry": "A", "relative_intensity": 3, "raman_active": true, "kinetic_energy": "O 93%", "motion": "stretches P–O"}, {"frequency_cm-1": 975, "symmetry": "A", "relative_intensity": 98, "raman_active": true, "kinetic_energy": "O 62%, P 38%", "motion": "stretches P–O antisymmetrically"}, {"frequency_cm-1": 988, "symmetry": "A", "relative_intensity": 100, "raman_active": true, "kinetic_energy": "O 62%, P 38%", "motion": "stretches P–O antisymmetrically"}, {"frequency_cm-1": 1022, "symmetry": "A", "relative_intensity": 16, "raman_active": true, "kinetic_energy": "O 63%, P 37%", "motion": "stretches P–O antisymmetrically"}, {"frequency_cm-1": 1080, "symmetry": "A", "relative_intensity": 58, "raman_active": true, "kinetic_energy": "O 60%, P 40%", "motion": "stretches P–O antisymmetrically"}, {"frequency_cm-1": 1131, "symmetry": "A", "relative_intensity": 58, "raman_active": true, "kinetic_energy": "O 60%, P 40%", "motion": "stretches P–O antisymmetrically"}]}, "structure": {"cell": {"a": 4.838, "b": 5.284, "c": 6.295, "alpha": 71.94, "beta": 87.13, "gamma": 68.82}, "sites": [["Cu", "1a", 0, 0, 0], ["Cu", "1a", 0.2766, 0.2213, 0.3136], ["Mg", "1a", 0.5619, 0.4709, 0.6246], ["P", "1a", 0.6386, 0.5678, 0.0946], ["P", "1a", 0.9191, 0.8675, 0.5409], ["O", "1a", 0.0443, -0.0048, 0.3145], ["O", "1a", 0.1273, 0.5664, 0.6561], ["O", "1a", 0.429, 0.8691, 0.9736], ["O", "1a", 0.5128, 0.4417, 0.3176], ["O", "1a", 0.6097, 0.8648, 0.4896], ["O", "1a", 0.6656, 0.3703, 0.9507], ["O", "1a", 0.8892, 0.0694, 0.6819], ["O", "1a", 0.9461, 0.5703, 0.1473]], "relaxed_in": "r²SCAN", "starting_structure": "a calculated one from the Materials Project"}, "ground_state": {"method": "r²SCAN", "program": "dft", "energy_above_hull_meV_per_atom": 4, "magnetic_order": "antiferromagnetic"}, "notes_on_the_results": {"notes": ["The second strongest line, at 975 cm⁻¹, is 98% as strong as the strongest, so a small error could make them change places.", "The Born charges, as means over directions and each element's atoms, are 2.10 for Cu, 2.21 for Mg, 3.70 for P and −1.73 for O. A line's dipole needn't follow from the mean Born charges, since their principal values run from 1.09 to 2.67 for Cu and from −3.01 to −0.94 for O.", "The remaining notes are on the crystal's structure and ground state.", "Learned potentials relaxed some other structures of this formula and put them higher, and DFT didn't calculate them, so one may still be lower.", "Without a U, the gap in r²SCAN of a compound with moments on an open d shell can be several times too narrow."]}, "run_times": {"this_property": ["r²SCAN finite-difference Γ-point phonons with their ground state (26 atoms, 96 k-points, spin-polarised): 52 min on 16 vCPUs (AMD EPYC).", "r²SCAN single point with Berry-phase polarisation, 79 runs (26 atoms, 210 k-points, spin-polarised): 55 s to 4.8 min each on 16 vCPUs, summing to 1.8 h.", "HSE06 single point (26 atoms, 36 k-points, spin-polarised): 2.0 min on 16 vCPUs (AMD EPYC).", "HSE06 DFPT permittivity and Born charges with their ground state (26 atoms, 36 k-points, further k-points of its own for the field's response, spin-polarised): 11 min on 32 vCPUs (AMD EPYC).", "Together these used 49 vCPU-hours."]}}